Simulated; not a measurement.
{"formula": "Cu2CoSnSe4", "space_group": "I-42m", "property": "refractive index and optical absorption", "method": {"name": "r²SCAN by independent particles, moved to HSE06's gap, without excitons, local fields, phonons or spin–orbit coupling", "program": "dft", "known_error": "We have no test on magnets, and in our tests on 54 other crystals with direct gaps over 1.2 eV, it missed the refractive index measured below the gap by 3% on average."}, "notes": ["HSE06 can open a false gap in a magnetic chalcogenide, pnictide or intermetallic compound of V, Cr, Fe, Co or Ni that is really a metal, or make a real gap far too wide: in one of our tests three times the measured one.", "The onsets share the error of HSE06's gap. In our tests on 44 magnetic insulators of 3d metals, HSE06 missed the measured gap, mostly an edge of absorption, by 0.7 eV on average, and was usually too wide.", "The remaining notes are on the crystal's structure and ground state.", "r²SCAN can choose the wrong magnetic order, or give one to a crystal that really has none."], "caution": "Some of these results are doubtful; see the notes after them.", "values": {"refractive_index_at_long_wavelengths": 3.38, "electronic_permittivity": 11.4, "refractive_index_at_589_nm": 3.13, "refractive_index_at_589_nm_by_polarisation": {"across c": 3.05, "along c": 3.31}, "birefringence_at_long_wavelengths": 0.153, "birefringence_at_589_nm": 0.235, "abbe_number": null, "onset_of_direct_absorption_at_1_per_μm_eV": 1.09, "onset_above_band_gap_eV": 0.04, "onset_of_direct_absorption_at_10_per_μm_eV": 1.37, "direct_absorption_at_589_nm_per_μm": 32, "efficiency_of_an_ideal_solar_cell_0.5_μm_thick_by_direct_absorption_percent": 30.7}, "structure": {"cell": {"a": 5.666, "c": 11.282}, "sites": [["Cu", "4d", 0, 0.5, 0.25], ["Co", "2a", 0, 0, 0], ["Sn", "2b", 0, 0, 0.5], ["Se", "8i", 0.2359, 0.2359, 0.1328]], "relaxed_in": "r²SCAN", "starting_structure": "a measured one from the Crystallography Open Database"}, "ground_state": {"method": "r²SCAN", "program": "dft", "energy_above_hull_meV_per_atom": 0, "magnetic_order": "antiferromagnetic"}, "notes_on_the_results": {"notes": ["Every transition is moved up by 0.57 eV, which makes the least direct gap 1.07 eV, as in HSE06. The band gap in HSE06 is 1.04 eV, and without phonons nothing is absorbed between the two.", "The transition across r²SCAN's least direct gap is forbidden or nearly so: its Kane energy 2|p|²/m is under 0.01 eV. The first transition at that point whose mean Kane energy is 1 eV or more lies 2.58 eV higher.", "Some polarisation reaches 1 per μm at 1.07 eV, and at 1.23 eV all of them do, a spread of 0.15 eV. By axis, it is first reached at 1.09 eV across c and 1.08 eV along c.", "Up to 8 eV, the mean ε₂, smoothed, has peaks of 12 at 1.9 eV, 8.9 at 5.0 eV and 8.6 at 7.5 eV.", "Light of 589 nm lies above the direct gap, so the index there is the real part of a complex one, which we haven't tested and which can change fast with the wavelength. The mean index doesn't rise from 656 nm to 486, where it is 3.88 and 2.79, so it has no Abbe number.", "Sunlight (AM1.5G) offers 46.0 mA/cm² above the band gap of 1.04 eV, of which a film 500 nm thick on a mirror, with no reflection at its front, absorbs 44.5. With only the radiative loss of a perfect absorber with that gap, a film's efficiency would be 30.7%. That is as uncertain as the absorption near the edge.", "The shift exceeds the gap that it corrects, so the strength of the absorption near the edge is uncertain. Where that absorption is strong, the index is uncertain too, even at long wavelengths. In a magnet one shift for all transitions is crude, and those within an ion's own shell, which colour many such crystals, are missing.", "The order of its spins splits polarisations that the given structure makes alike, so the spread of the onsets is unsure, and the birefringence may owe something to that order.", "The remaining notes are on the crystal's structure and ground state.", "Without a U, the gap in r²SCAN of a compound with moments on an open d shell can be several times too narrow."]}, "run_times": {"this_property": ["HSE06 single point with band energies (16 atoms, 25 k-points, bands at 6 k-points, spin-polarised): 9.0 min on 16 vCPUs (Intel Xeon).", "r²SCAN single point with independent-particle optics, 2 runs (16 atoms, 128 k-points, spin-polarised): 2.5 min (1 k-point for the optics, 34 empty bands) and 40 min (78 empty bands) on 16 vCPUs (AMD EPYC).", "Together these used 14 vCPU-hours."]}}